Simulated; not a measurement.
{"formula": "Ag2HgGeS4", "space_group": "I-42m", "property": "vacancy", "of": {"defect": "Ge vacancy", "charge": 0}, "method": {"name": "r²SCAN supercell, relaxed in a fixed cell", "program": "dft", "known_error": "In 25 pure metals the vacancy's energy was 0.3 eV from the measured one on average and up to 1.1 eV off, and five vacancies other than O's in compounds with a gap were 0.2 to 1.1 eV too low; no alloy or metallic compound was checked, and of magnetic compounds only two oxides, whose O vacancies were 0.3 and 0.9 eV too high."}, "notes": ["Only the neutral defect was calculated, though in a crystal with a gap a charged one may cost less.", "The values leave out spin–orbit coupling.", "The remaining notes are on the crystal's structure and ground state.", "r²SCAN puts Cu's and Ag's filled d levels too high, so such a compound's gap is typically 0.6 to 1.1 eV too narrow, and can close."], "values": {"formation_energy_with_its_atom_put_in_its_element_eV": null, "element_as": null, "change_of_net_moment_muB": null}, "structure": {"cell": {"a": 5.627, "c": 11.701}, "sites": [["Ag", "4d", 0, 0.5, 0.25], ["Hg", "2a", 0, 0, 0], ["Ge", "2b", 0, 0, 0.5], ["S", "8i", 0.2232, 0.2232, 0.3837]], "relaxed_in": "r²SCAN", "starting_structure": "a calculated one from the Alexandria database"}, "ground_state": {"method": "r²SCAN", "program": "dft", "energy_above_hull_meV_per_atom": 11, "magnetic_order": "none"}, "notes_on_the_results": {"notes": ["Its energy isn't settled. Of the 39 atoms over 5.0 Å away, it moves 2 by more than the 0.5 Å that is allowed. The largest such move is Ag's 0.51 Å, so the supercell may be too small for it, or the crystal unstable. In a supercell of 64 atoms that repeats every 11.3 Å, the calculation gave 3.31 eV for the vacancy, against Ge (space group Fd-3m). A lone vacancy's energy in this crystal may be very different, so nothing here counts as a value. A learned potential (PET-OMat) gave DFT its first guess. Five further starting structures for DFT had a new bond or two between the vacancy's anions, or one anion moved into the empty site. One of the second kind gave the lowest form.", "The remaining notes are on the crystal's structure and ground state.", "The crystal lies 11 meV per atom above another structure of this formula, one from the Materials Project in space group Pc."]}, "run_times": {"this_property": ["The learned potential PET-OMat, relaxations of a supercell with a vacancy (63 atoms, 1 defect position): 38 s on 16 vCPUs (AMD EPYC).", "r²SCAN relaxation in a fixed cell, 14 runs (9 k-points): from 40 s (63 atoms, 6 steps) to 3.0 min (63 atoms, 20 steps) on 16 vCPUs (AMD EPYC), summing to 20 min.", "r²SCAN single point, 28 runs (63 atoms): from 33 s (9 k-points, spin-polarised) to 95 s (32 k-points) on 16 vCPUs (AMD EPYC), summing to 26 min.", "r²SCAN single point (8 atoms, 72 k-points): 6 s on 4 vCPUs (AMD EPYC).", "Together these used 12 vCPU-hours.", "Its runs, timed or not, include those on the perfect crystal, but not any shared ones behind its element's energy."]}}